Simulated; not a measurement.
{"formula": "Sr5InGe2", "space_group": "I4/mcm", "property": "Bader charges", "method": {"name": "r²SCAN, with Bader's analysis of the density", "program": "our DFT code", "known_error": "In our tests on over 100 crystals, our DFT code's and VASP's mean charges of an element differed by 0.01 e in the median, and by about 0.3 e at most, in perchlorates, where our DFT code's match a calculation with all the electrons."}, "notes": ["A Bader charge is not an oxidation state: in a salt it's usually smaller, and in an alloy it also counts how the atoms share the space.", "Our own script averages the atoms' charges, and gives any maximum of the density on a bond between two like atoms of a non-metal or metalloid to those atoms.", "Electrons between the atoms, as in an electride, count as an atom's unless the density has a maximum there."], "caution": "The crystal's structure or ground state is in some doubt; see the notes after the results.", "values": {"mean_charges_e": {"Sr": 1.25, "In": -2.47, "Ge": -1.89}, "mean_basin_volumes_Å3": {"Sr": 24.5, "In": 73.9, "Ge": 43.0}}, "structure": {"cell": {"a": 8.318, "c": 16.331}, "sites": [["Sr", "4c", 0, 0, 0], ["Sr", "16l", 0.1755, 0.6755, 0.1346], ["In", "4a", 0, 0, 0.25], ["Ge", "8h", 0.3881, 0.8881, 0]], "relaxed_in": "r²SCAN", "starting_structure": "a calculated one from the Alexandria database"}, "ground_state": {"method": "r²SCAN", "program": "our DFT code", "energy_above_hull_meV_per_atom": 18, "magnetic_order": "antiferromagnetic"}, "notes_on_the_results": {"notes": ["The remaining notes are on the crystal's structure and ground state.", "DFT often gives a metal weak moments that the real one lacks, so this one's may not be real."]}, "run_times": {"this_property": ["Our DFT code, r²SCAN single point with Bader charges (32 atoms, 72 k-points, spin-polarised): 96 s on 16 vCPUs (AMD EPYC)."]}}